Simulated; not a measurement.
{"formula": "CdBr2", "space_group": "R-3m", "property": "Seebeck coefficient against doping and temperature", "of": {"carriers": "electrons"}, "method": {"name": "Boltzmann equation at a constant relaxation time, on r²SCAN's bands with spin–orbit coupling and without rVV10", "program": "The DFT code and BoltzTraP2 26.3.1", "known_error": "In our only tests with gaps over 1 eV in r²SCAN, on three oxides and TiCoSb, whose gaps reach 2.2 eV, it fell short of all 14 measured coefficients, typically by a third."}, "notes": ["BoltzTraP2 interpolated the bands from 221 k-points that symmetry leaves distinct, and misses further points near the edges by about 1 meV.", "Each mass is that of one parabolic band with as many electrons and the same conductivity or Seebeck coefficient.", "The values without an axis are for grains of all orientations side by side.", "While one sign of carrier conducts, the coefficient depends on how the relaxation time changes with energy, and not on its length. The second set of values has scattering in proportion to the density of states, which in doped crystals missed measurements by more, nearly always falling short, and sometimes had the wrong sign.", "Doping only moves the Fermi level in the static crystal's bands, which is crude at 10²¹ per cm³. Phonon drag and polarons are left out, and whether the crystal can be so doped or so heated isn't calculated.", "The remaining notes are on the crystal's structure and ground state.", "The gap of a halide in r²SCAN+rVV10 is typically 25 to 35% too narrow, by our tests."], "caution": "Some of these results are doubtful; see the notes after them.", "structure": {"cell": {"a": 3.981, "c": 18.869}, "sites": [["Cd", "3a", 0, 0, 0], ["Br", "6c", 0, 0, 0.2503]], "relaxed_in": "r²SCAN+rVV10", "starting_structure": "a calculated one from the Materials Project"}, "values": {"net_doping_per_cm3": [1e+18, 1e+19, 1e+20, 1e+21], "seebeck_coefficient_microvolt_per_K": {"300 K": [-336, -154, -42, null], "600 K": [-426, -234, -84, null], "900 K": [-485, -290, -129, null]}, "seebeck_coefficient_with_scattering_by_density_of_states_microvolt_per_K": {"300 K": [-286, -114, -22, null], "600 K": [-374, -186, -44, null], "900 K": [-425, -232, -65, null]}, "seebeck_coefficient_by_axis_microvolt_per_K": {"a": {"300 K": [-336, -154, -42, null], "600 K": [-426, -234, -84, null], "900 K": [-485, -291, -129, null]}, "c": {"300 K": [-335, -153, -42, null], "600 K": [-426, -234, -83, null], "900 K": [-484, -290, -127, null]}}, "conductivity_over_relaxation_time_1e18_per_ohm_m_s": {"300 K": [0.094, 0.92, 8.2, null], "600 K": [0.09, 0.89, 8.0, null], "900 K": [0.085, 0.84, 7.6, null]}, "conductivity_over_relaxation_time_by_axis_1e18_per_ohm_m_s": {"a": {"300 K": [0.096, 0.94, 8.4, null], "600 K": [0.092, 0.9, 8.2, null], "900 K": [0.087, 0.86, 7.8, null]}, "c": {"300 K": [0.09, 0.88, 7.8, null], "600 K": [0.086, 0.85, 7.6, null], "900 K": [0.081, 0.8, 7.2, null]}}, "fermi_level_above_the_conduction_band_bottom_eV": {"300 K": [-0.03, 0.04, 0.25, null], "600 K": [-0.13, 0.01, 0.24, null], "900 K": [-0.24, -0.05, 0.21, null]}, "conductivity_mass_in_electron_masses": {"300 K": [0.3, 0.31, 0.34, null], "600 K": [0.31, 0.32, 0.35, null], "900 K": [0.33, 0.34, 0.37, null]}, "seebeck_mass_in_electron_masses": {"300 K": [0.29, 0.29, 0.3, null], "600 K": [0.3, 0.3, 0.32, null], "900 K": [0.31, 0.31, 0.35, null]}, "highest_power_factor_over_relaxation_time_1e10_W_per_m_K2_s": {"300 K": 2.2, "600 K": 11, "900 K": 26}, "doping_at_that_power_factor_per_cm3": {"300 K": 1e+19, "600 K": 4e+20, "900 K": 5e+20}, "seebeck_coefficient_at_that_power_factor_microvolt_per_K": {"300 K": -130, "600 K": -66, "900 K": -96}, "with_a_coefficient_of_at_least_100_microvolt_per_K": {"highest_power_factor_over_relaxation_time_1e10_W_per_m_K2_s": {"600 K": 6.1, "900 K": 17}, "doping_at_that_power_factor_per_cm3": {"600 K": 4e+19, "900 K": 3e+20}, "seebeck_coefficient_at_that_power_factor_microvolt_per_K": {"600 K": -134, "900 K": -100}}, "gap_of_these_bands_eV": 3.35}, "ground_state": {"method": "r²SCAN+rVV10", "program": "dft", "energy_above_hull_meV_per_atom": 0, "magnetic_order": "none"}, "notes_on_the_results": {"notes": ["The bands have a gap of 3.35 eV, against a gap of 3.45 eV without spin–orbit coupling.", "Within 0.3 eV of their bottom, the conduction bands have minima at Γ (one valley).", "A null Seebeck coefficient at one doping is where the Fermi level would lie over 0.5 eV beyond the gap, which wasn't calculated.", "The highest power factor is sought among the dopings of 10¹⁷ to 10²¹ per cm³ that give the coefficient the carriers' own sign, and leave the Fermi level within 0.5 eV of the gap. At 600 and 900 K it is still rising at one of those limits. At 600 and 900 K its coefficient is under 100 μV/K in size, so the carriers' own conduction of heat would leave a poor thermoelectric."]}, "run_times": {"this_property": ["r²SCAN single point, 2 runs (3 atoms): 5 s (108 k-points) and 6 s (500 k-points) on 4 vCPUs (AMD EPYC).", "r²SCAN single point with band energies, 3 runs (3 atoms, 108 k-points): from 4 s (bands at 35 k-points) to 6 s (bands at 89 k-points) on 4 vCPUs (AMD EPYC), summing to 15 s.", "r²SCAN+SOC single point with band energies, 2 runs (3 atoms, 108 k-points): 7 s (bands at 22 k-points) and 8 s (bands at 58 k-points) on 4 vCPUs (AMD EPYC).", "r²SCAN+SOC single point with band energies (3 atoms, 108 k-points, bands at 173 k-points): 7 s on 16 vCPUs (AMD EPYC).", "BoltzTraP2, band interpolation and Boltzmann transport (3 atoms, 6 bands, 221 irreducible k-points): 7 s on 4 vCPUs (Intel Xeon).", "BoltzTraP2, band interpolation and search for valleys (3 atoms, 6 bands, 221 irreducible k-points): 4 s on 4 vCPUs (Intel Xeon).", "Together these used 5.3 vCPU-minutes."]}}